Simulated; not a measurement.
{"formula": "Sr2MgP2", "space_group": "Cmc2_1", "property": "second-order optical susceptibility", "method": {"name": "r²SCAN perturbation theory to third order, for the electrons at low frequency with the ions held, on the structure from r²SCAN+rVV10", "program": "The DFT code, with our own scripts for the figures over directions", "known_error": "In our tests on 17 crystals with gaps over 1.5 eV in r²SCAN, a main entry was typically 15% from the one measured with infrared light and at worst 3 times it, in NaNO₂, and small entries were far rougher."}, "notes": ["The response has local fields but no excitons, and keeps r²SCAN's own gap, which is about 1.6 eV on its k-mesh, though a mesh can miss the band edges.", "d is half of χ⁽²⁾, in Voigt's notation with x, y and z along a, b and c. Symmetry, and Kleinman's at low frequency, gives the entries that aren't listed, and all change sign in the inverted crystal.", "A powder's d is Kurtz and Perry's root mean square over orientations, which ignores phase matching. The largest d is a size, without its sign.", "The remaining notes are on the crystal's structure and ground state.", "The gap in r²SCAN+rVV10 is typically 20 to 30% too narrow, by our tests."], "structure": {"cell": {"a": 4.321, "b": 16.373, "c": 7.532}, "sites": [["Sr", "4a", 0, 0.0386, 0], ["Sr", "4a", 0, 0.2038, 0.3342], ["Mg", "4a", 0, 0.4052, 0.1474], ["P", "4a", 0, 0.1706, 0.7289], ["P", "4a", 0, 0.4415, 0.7992]], "relaxed_in": "r²SCAN+rVV10", "starting_structure": "a calculated one, made by putting other elements into a structure from the Materials Project or the Crystallography Open Database and relaxing it with the learned potential PET-OMat"}, "values": {"powder_d_pm_per_V": 3.64, "largest_d_with_pump_and_harmonic_polarised_alike_pm_per_V": 6.25, "light_polarised_for_that_d": "at θ = 55° from z and φ = 90° from x", "d_pm_per_V": {"d32": -5.49, "d31": -0.92, "d33": 0.49}, "refractive_indices_for_light_polarised": {"along a": 2.635, "along b": 2.588, "along c": 2.642}, "miller_ratio_pm_per_V": 0.018}, "ground_state": {"method": "r²SCAN+rVV10", "program": "dft", "energy_above_hull_meV_per_atom": 0, "magnetic_order": "none"}, "notes_on_the_results": {"notes": ["Miller's ratio is the powder's d over the cube of the mean linear susceptibility. The run bounds its own numerical error at 0.01 pm/V in an entry of d."]}, "run_times": {"this_property": ["r²SCAN DFPT Raman tensors and χ⁽²⁾ with their ground state (10 atoms, 108 k-points, 600-point k-mesh for the density and further k-points of its own for the field's response): 2.2 min on 16 vCPUs (AMD EPYC)."]}}